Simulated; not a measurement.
{"material": "amorphous Ta₀.₇Al₀.₃O₂.₂ on 4H-SiC", "family": "amorphous insulators on GaN and silicon carbide", "design": {"channel": "4H-SiC", "host": "Ta", "guest": "Al", "share": 0.3, "nitrogen": 0}, "what": "one cell of amorphous Ta₀.₇Al₀.₃O₂.₂", "formula": "Al9Ta21O66", "method": "Quenched from the melt with the learned potential PET-MAD, which also gave the vibrations, and relaxed with its cell in r²SCAN (our DFT code). The gap with vibrations is from one snapshot, so its difference from the gap at rest is noisy. A gap is at Γ. It passes over one filled level for every 20 anions, and up to as many empty ones that are spread over fewer than ten atoms. The optical permittivity is from r²SCAN in VASP.", "check_against_measurements": {"summary": "Barriers for holes were compared with 18 photoemission values from three groups, mostly of simple oxides on GaN. A change of insulator within one group's values was 0.63 eV off, against 1.03 eV for predicting no change, but among the metal oxides alone it was hardly better than predicting no change. Barriers for electrons failed the same check (1.6 eV off, no better than no change), and oxynitrides, the interface's own dipole and the other properties are unchecked.", "properties": {"barrier for holes": {"bar": "missed, with an error in a change of 0.63 eV, where 0.5 was allowed and predicting no change gives 1.03", "least_change_taken_as_resolved": "0.65 eV"}}, "failed": {"barrier for electrons": "an error in a change of 1.63 eV, against a bar of 0.50 and 1.60 for predicting no change"}}, "known_limit": "Against 12 measured cases on GaN and SiC, ten of this method's conduction edges were within about 0.8 eV, as often high as low. MgO's was about 3 eV too low, and that of an oxide of Al and Ti 1.5 eV too high. So a change in the barrier for electrons between insulators was no better than predicting none.", "caveats": ["By our own rule, a cell is partly crystallised if its cations' strongest Bragg peak is over half a perfect crystal's. Glassy ones have 0.15 to 0.4 of it, and some lie between.", "The hybrid's gaps of these glasses can miss those of real films by about 2 eV either way. Silica's is 9.9 eV against a measured 8.9 (Afanas'ev and Stesmans, 2000), and MgO's barriers on GaN are 2.3 eV for holes and 0.1 for electrons, against a measured 1.2 and 2.8 (Supardan and colleagues, 2019)."], "quench_ps": 14.7, "partly_crystallised": false, "density_g_cm3": 6.134, "optical_permittivity_zz": 3.505, "gap_ev": {"r2scan": 3.996, "hse06": 5.088, "dielectric_dependent_pbe0": 6.194, "dielectric_dependent_pbe0_with_vibrations": 6.037}, "cations": {"Al": {"anions_around": 4.111, "median_bond_angstrom": 1.766}, "Ta": {"anions_around": 5.619, "median_bond_angstrom": 1.956}}, "largest_force_left_ev_angstrom": 0.048, "structure_from_learned_potential": {"lattice_angstrom": [[11.142, 0.0, 0.0], [0.0, 11.142, 0.0], [0.0, 0.0, 11.142]], "sites_fractional": [["Ta", 0.4105, 0.3728, 0.898], ["O", 0.0774, 0.1799, 0.0036], ["Ta", 0.11, 0.9702, 0.4316], ["O", 0.5017, 0.1485, 0.7591], ["O", 0.3595, 0.829, 0.208], ["O", 0.2485, 0.6106, 0.1678], ["Ta", 0.6827, 0.8144, 0.1793], ["Al", 0.9561, 0.7084, 0.0681], ["Ta", 0.0394, 0.0156, 0.0224], ["Ta", 0.8439, 0.3047, 0.7289], ["Ta", 0.2853, 0.8296, 0.8223], ["Ta", 0.6618, 0.0085, 0.4455], ["Ta", 0.1121, 0.333, 0.9389], ["O", 0.4551, 0.3866, 0.7398], ["O", 0.5054, 0.0469, 0.3316], ["O", 0.2438, 0.3815, 0.8469], ["O", 0.9176, 0.0152, 0.1352], ["O", 0.7, 0.6537, 0.2443], ["Al", 0.6915, 0.2138, 0.945], ["O", 0.1258, 0.7979, 0.7933], ["O", 0.5954, 0.1001, 0.9903], ["O", 0.4673, 0.5906, 0.2192], ["O", 0.3297, 0.7364, 0.9544], ["O", 0.8255, 0.7848, 0.1108], ["O", 0.6794, 0.344, 0.6554], ["O", 0.0536, 0.6283, 0.4449], ["Ta", 0.9408, 0.2578, 0.4179], ["O", 0.6369, 0.6163, 0.9098], ["O", 0.4783, 0.3567, 0.2077], ["Ta", 0.6263, 0.7786, 0.865], ["O", 0.4899, 0.9217, 0.5313], ["O", 0.0264, 0.3904, 0.4565], ["O", 0.8066, 0.2232, 0.0512], ["O", 0.7854, 0.6818, 0.4902], ["O", 0.2251, 0.5052, 0.5789], ["Ta", 0.3354, 0.4477, 0.1772], ["O", 0.8078, 0.4424, 0.8505], ["O", 0.7959, 0.3123, 0.3216], ["O", 0.7949, 0.0778, 0.3683], ["O", 0.3838, 0.1757, 0.5408], ["Ta", 0.823, 0.1463, 0.1995], ["O", 0.7063, 0.4552, 0.1101], ["O", 0.2867, 0.6633, 0.3978], ["O", 0.3572, 0.7674, 0.6869], ["Al", 0.8568, 0.8107, 0.5506], ["O", 0.6866, 0.9875, 0.1758], ["O", 0.744, 0.9207, 0.5576], ["Al", 0.0638, 0.5123, 0.5556], ["O", 0.4991, 0.6528, 0.501], ["O", 0.4662, 0.3961, 0.5124], ["Ta", 0.3963, 0.7002, 0.1151], ["O", 0.0182, 0.6411, 0.1913], ["O", 0.5606, 0.7783, 0.0644], ["O", 0.6144, 0.1447, 0.5312], ["O", 0.9999, 0.2955, 0.8065], ["O", 0.2883, 0.4361, 0.3426], ["O", 0.2932, 0.9966, 0.85], ["Ta", 0.3496, 0.5238, 0.4745], ["O", 0.972, 0.2071, 0.2514], ["O", 0.239, 0.9575, 0.5372], ["O", 0.2642, 0.037, 0.3264], ["O", 0.4985, 0.8982, 0.8666], ["Ta", 0.9523, 0.8288, 0.8366], ["O", 0.8765, 0.2377, 0.5764], ["Ta", 0.4502, 0.069, 0.8958], ["Ta", 0.1343, 0.6798, 0.3091], ["O", 0.9802, 0.8891, 0.4913], ["O", 0.1219, 0.8469, 0.3064], ["Al", 0.6874, 0.4753, 0.9519], ["O", 0.2213, 0.362, 0.0914], ["O", 0.91, 0.7705, 0.6889], ["Al", 0.4879, 0.7789, 0.6024], ["O", 0.0278, 0.8343, 0.0062], ["Al", 0.3049, 0.9765, 0.184], ["Al", 0.9437, 0.5275, 0.8384], ["O", 0.6414, 0.2054, 0.2103], ["O", 0.6066, 0.7559, 0.7027], ["Ta", 0.5298, 0.2788, 0.6195], ["O", 0.4064, 0.5018, 0.0111], ["O", 0.596, 0.3452, 0.9315], ["O", 0.7734, 0.8524, 0.875], ["O", 0.4193, 0.0365, 0.0973], ["O", 0.0272, 0.4714, 0.9631], ["O", 0.1832, 0.9795, 0.0921], ["Ta", 0.6511, 0.6494, 0.4032], ["O", 0.0541, 0.1269, 0.4481], ["O", 0.7717, 0.1859, 0.8127], ["O", 0.6418, 0.4806, 0.3823], ["Ta", 0.3821, 0.0369, 0.4594], ["Ta", 0.6484, 0.379, 0.2437], ["Al", 0.5545, 0.0799, 0.1642], ["O", 0.982, 0.9955, 0.857], ["O", 0.639, 0.8345, 0.3553], ["O", 0.9232, 0.6649, 0.9143], ["O", 0.9761, 0.5048, 0.6859], ["O", 0.3796, 0.219, 0.9535]]}, "structure_after_r2scan": {"lattice_angstrom": [[10.969, -0.184, -0.164], [-0.184, 11.34, -0.256], [-0.164, -0.256, 11.108]], "sites_fractional": [["Ta", 0.41, 0.3756, 0.903], ["O", 0.0878, 0.1788, 0.9729], ["Ta", 0.116, 0.9647, 0.4515], ["O", 0.4852, 0.1351, 0.7586], ["O", 0.3378, 0.8311, 0.183], ["O", 0.2624, 0.6009, 0.1742], ["Ta", 0.7001, 0.8214, 0.1746], ["Al", 0.969, 0.7287, 0.0738], ["Ta", 0.0347, 0.0258, 0.01], ["Ta", 0.83, 0.2939, 0.7312], ["Ta", 0.2925, 0.8188, 0.8214], ["Ta", 0.6581, 0.9984, 0.4419], ["Ta", 0.1115, 0.3349, 0.9231], ["O", 0.4467, 0.3748, 0.7416], ["O", 0.4977, 0.031, 0.3249], ["O", 0.2449, 0.3988, 0.8457], ["O", 0.884, 0.0534, 0.0721], ["O", 0.724, 0.6672, 0.2283], ["Al", 0.6823, 0.2215, 0.9542], ["O", 0.1281, 0.7786, 0.7866], ["O", 0.5854, 0.1077, 0.9968], ["O", 0.4916, 0.6368, 0.2444], ["O", 0.3355, 0.7246, 0.9482], ["O", 0.8603, 0.821, 0.1389], ["O", 0.67, 0.3223, 0.6583], ["O", 0.0541, 0.6114, 0.4418], ["Ta", 0.9432, 0.241, 0.4275], ["O", 0.6322, 0.6147, 0.895], ["O", 0.4945, 0.3726, 0.1882], ["Ta", 0.624, 0.7776, 0.8673], ["O", 0.4924, 0.9088, 0.5219], ["O", 0.0303, 0.3755, 0.4729], ["O", 0.7745, 0.2604, 0.0837], ["O", 0.7691, 0.6942, 0.4745], ["O", 0.2357, 0.5065, 0.5815], ["Ta", 0.3393, 0.4437, 0.1745], ["O", 0.8091, 0.4433, 0.8403], ["O", 0.813, 0.3076, 0.3172], ["O", 0.7884, 0.0826, 0.3738], ["O", 0.36, 0.1848, 0.5424], ["Ta", 0.8095, 0.1418, 0.2029], ["O", 0.7154, 0.4761, 0.1003], ["O", 0.2914, 0.6591, 0.4037], ["O", 0.3623, 0.7619, 0.682], ["Al", 0.8488, 0.8113, 0.5531], ["O", 0.6842, 0.9946, 0.1728], ["O", 0.7477, 0.9293, 0.5577], ["Al", 0.0714, 0.5089, 0.5605], ["O", 0.5064, 0.6459, 0.4998], ["O", 0.4728, 0.3968, 0.5132], ["Ta", 0.4006, 0.699, 0.1145], ["O", 0.0307, 0.6437, 0.1814], ["O", 0.5675, 0.7782, 0.0602], ["O", 0.5748, 0.125, 0.525], ["O", 0.9996, 0.3, 0.7889], ["O", 0.3012, 0.4337, 0.3401], ["O", 0.2784, 0.9827, 0.8645], ["Ta", 0.3589, 0.5257, 0.4781], ["O", 0.9701, 0.1703, 0.2619], ["O", 0.252, 0.9613, 0.555], ["O", 0.2659, 0.0256, 0.3429], ["O", 0.4909, 0.8976, 0.8681], ["Ta", 0.9612, 0.8165, 0.8316], ["O", 0.8654, 0.2249, 0.5777], ["Ta", 0.4389, 0.0656, 0.8968], ["Ta", 0.1373, 0.6733, 0.3162], ["O", 0.9864, 0.8818, 0.5124], ["O", 0.1225, 0.8359, 0.3269], ["Al", 0.6915, 0.484, 0.9432], ["O", 0.2268, 0.3555, 0.0849], ["O", 0.8867, 0.7597, 0.6912], ["Al", 0.4931, 0.7757, 0.5971], ["O", 0.0431, 0.8463, 0.0036], ["Al", 0.2908, 0.98, 0.1889], ["Al", 0.9504, 0.5293, 0.8416], ["O", 0.6271, 0.2015, 0.2306], ["O", 0.6128, 0.7673, 0.702], ["Ta", 0.5073, 0.274, 0.6154], ["O", 0.4142, 0.5113, 0.0223], ["O", 0.5957, 0.3511, 0.929], ["O", 0.7765, 0.8411, 0.8959], ["O", 0.4017, 0.042, 0.0976], ["O", 0.0258, 0.464, 0.9659], ["O", 0.1502, 0.0138, 0.1318], ["Ta", 0.6419, 0.6426, 0.3715], ["O", 0.0569, 0.1174, 0.4647], ["O", 0.7721, 0.1849, 0.8321], ["O", 0.6579, 0.4797, 0.355], ["Ta", 0.3924, 0.0393, 0.4699], ["Ta", 0.672, 0.3715, 0.2175], ["Al", 0.5431, 0.0762, 0.1699], ["O", 0.9877, 0.9804, 0.8391], ["O", 0.6454, 0.8436, 0.341], ["O", 0.93, 0.6652, 0.9238], ["O", 0.9968, 0.5226, 0.6947], ["O", 0.3748, 0.2248, 0.9463]]}, "run_times": ["r²SCAN and HSE06 on the channel's crystal in our DFT code (8 atoms): 8 s on 16 vCPUs (Intel Xeon).", "melt, quench and vibrations of the glass with PET-MAD, 6 runs (96 atoms): 1,826 to 2,094 s each on 4 vCPUs (AMD EPYC).", "r²SCAN relaxation of the glass in our DFT code, 6 runs (96 atoms): 164 to 780 s each on 16 vCPUs (AMD EPYC).", "levels of the glass in our DFT code, once with HSE06 and twice with dielectric-dependent PBE0, 6 runs (96 atoms): 174 to 640 s each on 16 vCPUs (AMD EPYC, Intel Xeon).", "melt and quench of the insulator on the channel with PET-MAD, 10 runs (276 atoms): 611 to 3,280 s each on 16 vCPUs (AMD EPYC, Intel Xeon).", "r²SCAN relaxation of the stack in our DFT code, 10 runs (372 atoms): 207 to 531 s each on 16 vCPUs (AMD EPYC, Intel Xeon)."]}